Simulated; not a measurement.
{"series": "Guests making the same hops into vacancies of amorphous TaN, in which only the guest changes", "guest": "Na", "host": "amorphous TaN", "what": "One Na atom on a site of Ta, hopping into a vacancy of that site's element beside it. A real glass needn't diffuse by vacancies, which can close up, above all when it's warm.", "method": "Plane-wave PAW DFT in our DFT code, in neutral cells at the host's own lattice, with a Gaussian smearing of 0.1 eV and no vibrational terms. r²SCAN relaxed the atoms to about 0.025 eV/Å, and ran climbing-image elastic bands to 0.06, at the one k-point (¼, ¼, ¼) and without the program's default test that a top has only one unstable direction. Its energies are single points with a search for lower electronic states, on a shifted 2×2×2 mesh, with a smooth cutoff centred on 510 eV, and are extrapolated to no smearing. PBEsol and RPBE have the same structures, scaled to the host's volume in that functional, with no relaxation or search of their own, so a very low barrier can come out negative. They start from r²SCAN's state, or for a foreign guest from V to Ni afresh, with a moment on it.", "search": "The learned potential PET-MAD-S 1.6 tried 24 random vacancies, each with up to three of its nearest like atoms. 23 stayed open at both ends of a hop with a barrier, and each took its easiest such hop. r²SCAN ran 12 of them for the host's own atom, and these are among those that it confirmed. So they aren't a fair sample of all its sites, and probably favour that atom over a guest. A guest starts from that atom's band. The potential also relaxed three bowed paths for it, and r²SCAN ran the lowest that went another way, if that was about as low. Other neighbours' hops, and the vacancy's way back round the guest, weren't tried.", "definitions": "The substitution energy is that of exchanging a host atom for the guest, with both elements as reservoirs. It and the binding count from any lower state to which the host relaxed once its atom was put back (host_settled_by_eV). A vacancy's formation energy is against its own element too. The binding is positive where the guest makes the vacancy cheaper to form. The barrier is the path's top over its start. The activation over the host's own atom is the guest's barrier, less that atom's on the same hop and less the binding. An element's reference is its crystal, relaxed in each functional: body-centred cubic Na; body-centred cubic Ta. A rate is (kT/h) exp(−barrier/kT), with that prefactor assumed, for a guest that is already at the start. It ignores the hop back, and so is no rate of diffusion. Neighbours lie within 0.45 Å of the sum of the two covalent radii. Charges and volumes are Bader's, and are null where the program warned of unstable basins at or beside the guest, and for Be, whose charges proved erratic. Moments are Hirshfeld's, and in a host that is otherwise no magnet a small one on the cell alone may be an artefact. atoms_near lists those within 3.6 Å of the guest, by their x, y and z from it in Å. band is at the one k-point, and gives each image's distance of the guest from its start in Å, and its energy in eV. Of the other bands, an unfinished one was usually stopped as too high, so its top is no saddle, and one to no well ends under 0.05 eV below its top. band's_warnings are the program's own codes. estimated_change_at_a_relaxed_volume_eV comes from the pressures and the bulk modulus, and isn't included in any value.", "lab_check": "This sort of host hasn't been checked. In metallic glasses, changes between guests in the main method's mean activation over the host's own atom missed those in measured activation energies of diffusion by 105% of their size.", "known_errors": "Sites differ, and one guest's barriers in one host scatter by a median 60% of their mean. A missed path leaves a barrier too high. Twice as many bowed paths from another seed moved 48 barriers by a mean of 0.000 eV (0.0% of their mean size). Going from the one k-point to the mesh moved 1309 barriers of voids and vacancies by a mean of 0.05 eV (5% of their mean size), and a 3×3×3 mesh then moved 16 voids' barriers by a mean of 0.02 eV (1% of their mean size). VASP's r²SCAN, on the same structures, differed from 23 barriers by a mean of 0.005 eV (0.5% of their mean size). The test of a top's order left 13 voids' barriers unchanged, 12 of them in metallic glasses. Three more, in trial cells of nitrides, gave no comparison, as the repeat found a lower start. No larger cell was tried.", "the_host": {"cells": "3 periodic cells with no surface, chosen from four or five for a low energy and no strong Bragg peak, though so small a cell can be partly ordered or demixed. Learned potentials quenched them from the melt (NEP89, under 1 GPa, at about 600 K/ps; PET-MAD-S 1.6 at about 300 K/ps), with springs to keep hot anions from pairing. The learned PET-MAD-S 1.6 annealed each briefly and kept whichever of 430 or more local disturbances, swaps of unlike atoms among them, lowered it, and r²SCAN relaxed it to about zero stress. Such a glass can still settle further, and a deposited film can be more porous, less pure or crystalline.", "atoms_in_a_cell": {"N": 56, "Ta": 56}, "in_r²SCAN_without_spin": {"density_g_cm3": 13.41, "one_cell's_rough_bulk_modulus_GPa": 250, "states_at_the_Fermi_level_per_eV_and_atom": 0.26, "mean_Bader_charges_e": {"N": -1.7, "Ta": 1.7}}}, "over_the_hops": {"on_Ta_sites": {"substitution_energy_eV": {"count": 4, "mean": {"r²SCAN": 1.35, "PBEsol": 1.89, "RPBE": 1.36}, "r²SCAN's_range": [1.06, 1.5], "r²SCAN's_standard_error": 0.1, "methods'_agreement_beyond_0.05_eV": {"on_each_member's_sign": {"agree": 4, "disagree": 0}, "on_each_pair's_order": {"agree": 3, "disagree": 2, "too_close_to_tell": 1}}}, "binding_to_the_vacancy_eV": {"count": 1, "mean": {"r²SCAN": -0.15, "PBEsol": 0.1, "RPBE": -0.13}, "methods'_agreement_beyond_0.05_eV": {"on_each_member's_sign": {"agree": 0, "disagree": 1}}}, "barrier_eV": {"count": 1, "mean": {"r²SCAN": 0.13, "PBEsol": 0.15, "RPBE": 0.09}, "methods'_agreement_beyond_0.05_eV": {"on_each_member's_sign": {"agree": 1, "disagree": 0}}}, "activation_over_the_host's_own_atom_eV": {"count": 1, "mean": {"r²SCAN": -0.93, "PBEsol": -1.23, "RPBE": -0.88}, "methods'_agreement_beyond_0.05_eV": {"on_each_member's_sign": {"agree": 1, "disagree": 0}}}}}, "hops": [{"hop": 1, "cell": 1, "between_sites_of": "Ta", "no_barrier": "From both sites the guest relaxed to within 1 Å of one place, so it makes no hop between them.", "no_binding": "The guest's places with and without the vacancy are 2.3 Å apart, so the difference between two sites would count as binding.", "doubts": ["At the start, the guest lies over 1 Å from its place in the hop of the host's own atom."], "substitution_energy_eV": {"r²SCAN": 1.5, "PBEsol": 1.94, "RPBE": 1.55}, "barrier_of_the_host's_own_atom_eV": {"r²SCAN": 1.26, "PBEsol": 1.33, "RPBE": 1.25}, "vacancy's_formation_energy_with_no_guest_eV": {"r²SCAN": 1.42, "PBEsol": 1.67, "RPBE": 1.04}, "in_r²SCAN": {"with_no_vacancy": {"distance_from_the_site_Å": 0.1, "neighbours": {"N": {"count": 5, "shortest_Å": 2.17, "mean_Å": 2.26}, "Ta": {"count": 11, "shortest_Å": 2.85, "mean_Å": 3.21}}, "charge_e": 0.82, "volume_Å³": 6.4, "moment_μB": 0.0}, "at_the_start": {"neighbours": {"N": {"count": 4, "shortest_Å": 2.31, "mean_Å": 2.52}, "Ta": {"count": 10, "shortest_Å": 2.98, "mean_Å": 3.43}}, "charge_e": 0.85, "volume_Å³": 8.5, "moment_μB": 0.0}}}, {"hop": 2, "cell": 2, "between_sites_of": "Ta", "no_barrier": "The guest hardly rests at its start, as its path rises by under 0.05 eV, on the band or in the single points.", "no_binding": "The pair falls from its start with hardly any barrier, so that is no resting place.", "substitution_energy_eV": {"r²SCAN": 1.47, "PBEsol": 2.04, "RPBE": 1.53}, "barrier_of_the_host's_own_atom_eV": {"r²SCAN": 1.63, "RPBE": 1.68}, "vacancy's_formation_energy_with_no_guest_eV": {"r²SCAN": 2.39, "PBEsol": 2.97, "RPBE": 1.88}, "in_r²SCAN": {"with_no_vacancy": {"distance_from_the_site_Å": 0.1, "neighbours": {"N": {"count": 6, "shortest_Å": 2.19, "mean_Å": 2.33}, "Ta": {"count": 10, "shortest_Å": 2.94, "mean_Å": 3.18}}, "charge_e": 0.82, "volume_Å³": 6.4, "moment_μB": 0.0}, "at_the_start": {"neighbours": {"N": {"count": 4, "shortest_Å": 2.16, "mean_Å": 2.31}, "Ta": {"count": 12, "shortest_Å": 3.16, "mean_Å": 3.48}}, "charge_e": 0.85, "volume_Å³": 7.8, "moment_μB": 0.0, "atoms_near": "N -1.83 1.13 0.12; N 1.89 0.00 -1.06; N -1.18 -2.03 0.59; N 1.64 1.00 1.64; N 1.90 -1.70 1.29; N -0.71 0.46 2.87; N 0.44 2.29 -2.09; Ta -0.63 -2.82 -1.28; Ta 3.11 -0.05 0.63; Ta -1.29 3.02 0.26; Ta 1.38 -0.59 2.99; N 0.26 -1.88 -2.79; Ta 0.44 -3.06 1.44; Ta 0.35 2.31 2.56; Ta 2.18 -1.27 -2.37; Ta -1.72 -1.39 2.72"}}}, {"hop": 3, "cell": 2, "between_sites_of": "Ta", "barrier_eV": {"r²SCAN": 0.13, "PBEsol": 0.15, "RPBE": 0.09}, "end_over_start_eV": {"r²SCAN": -0.91, "PBEsol": -0.9, "RPBE": -0.84}, "substitution_energy_eV": {"r²SCAN": 1.39, "PBEsol": 2.11, "RPBE": 1.33}, "binding_to_the_vacancy_eV": {"r²SCAN": -0.15, "PBEsol": 0.1, "RPBE": -0.13}, "activation_over_the_host's_own_atom_eV": {"r²SCAN": -0.93, "PBEsol": -1.23, "RPBE": -0.88}, "barrier_of_the_host's_own_atom_eV": {"r²SCAN": 1.21, "PBEsol": 1.28, "RPBE": 1.1}, "vacancy's_formation_energy_with_no_guest_eV": {"r²SCAN": 2.35, "PBEsol": 2.76, "RPBE": 1.87}, "log10_of_the_hop's_rate_per_s": {"100 °C": {"r²SCAN": 11.2, "PBEsol": 10.9, "RPBE": 11.7, "spread": 0.8}, "400 °C": {"r²SCAN": 12.2, "PBEsol": 12.0, "RPBE": 12.5, "spread": 0.5}}, "in_r²SCAN": {"with_no_vacancy": {"distance_from_the_site_Å": 0.3, "neighbours": {"N": {"count": 6, "shortest_Å": 2.15, "mean_Å": 2.37}, "Ta": {"count": 10, "shortest_Å": 2.73, "mean_Å": 3.17}}, "charge_e": 0.82, "volume_Å³": 6.5, "moment_μB": 0.0}, "at_the_start": {"neighbours": {"N": {"count": 5, "shortest_Å": 2.1, "mean_Å": 2.31}, "Ta": {"count": 8, "shortest_Å": 2.74, "mean_Å": 3.14}}, "charge_e": 0.82, "volume_Å³": 6.8, "moment_μB": 0.0, "atoms_near": "N 1.04 1.78 -0.42; N -1.76 1.30 -0.50; N 0.60 -1.56 -1.69; N -0.88 0.39 2.20; N 0.78 -2.09 0.96; Ta -0.69 -2.62 -0.43; N 1.81 -0.22 2.25; Ta 2.18 -1.98 -0.58; N -2.29 -1.86 0.70; Ta -0.39 2.86 -1.14; Ta -3.14 -0.09 -0.30; Ta -1.85 2.16 1.41; Ta 3.02 0.68 1.02; N 3.13 -0.18 -0.96; Ta 0.72 1.49 2.89; Ta 0.13 -1.26 3.09"}, "at_the_top": {"neighbours": {"N": {"count": 4, "shortest_Å": 2.05, "mean_Å": 2.29}, "Ta": {"count": 7, "shortest_Å": 2.76, "mean_Å": 3.19}}, "charge_e": 0.83, "volume_Å³": 7.4, "moment_μB": 0.0, "atoms_near": "N 0.90 1.82 0.32; N 0.67 -1.73 -1.14; N -1.82 1.24 0.12; N 0.77 -2.12 1.56; Ta -0.71 -2.65 0.21; Ta -0.48 2.86 -0.54; N -0.87 0.29 2.81; Ta 2.18 -2.07 0.06; N 3.07 -0.23 -0.27; N -0.54 0.00 -3.07; Ta -3.16 -0.17 0.35; N -2.32 -1.93 1.35; Ta -1.80 2.03 2.04; N 1.83 -0.32 2.95; Ta -0.31 -1.96 -2.92; Ta 3.04 0.57 1.72"}, "moving_most_across_the_top": "the guest", "at_the_end": {"neighbours": {"N": {"count": 5, "shortest_Å": 2.23, "mean_Å": 2.39}, "Ta": {"count": 10, "shortest_Å": 3.06, "mean_Å": 3.26}}, "charge_e": 0.83, "volume_Å³": 7.2, "moment_μB": 0.0}, "jump_Å": 2.68, "neighbours_left_behind": 8, "other_atoms_that_moved_over_1_Å": [], "band": [[0.0, 0.0], [0.3, 0.06], [0.7, 0.13], [1.1, 0.01], [1.4, -0.15], [1.7, -0.34], [2.0, -0.53], [2.2, -0.71], [2.6, -0.86], [2.7, -0.9]], "moved_with_spin": false, "rise_in_the_cell's_pressure_from_start_to_top_GPa": 0.31, "estimated_change_at_a_relaxed_volume_eV": {"barrier": -0.02}}}, {"hop": 4, "cell": 3, "between_sites_of": "Ta", "no_barrier": "The guest hardly rests at its start, as its path rises by under 0.05 eV, on the band or in the single points.", "no_binding": "The pair falls from its start with hardly any barrier, so that is no resting place.", "substitution_energy_eV": {"r²SCAN": 1.06, "PBEsol": 1.47, "RPBE": 1.02}, "barrier_of_the_host's_own_atom_eV": {"r²SCAN": 2.21, "PBEsol": 2.28, "RPBE": 2.02}, "vacancy's_formation_energy_with_no_guest_eV": {"PBEsol": 2.16, "RPBE": 1.32}, "in_r²SCAN": {"with_no_vacancy": {"distance_from_the_site_Å": 0.3, "neighbours": {"N": {"count": 6, "shortest_Å": 2.18, "mean_Å": 2.52}, "Ta": {"count": 12, "shortest_Å": 2.87, "mean_Å": 3.23}}, "charge_e": 0.81, "volume_Å³": 7.0, "moment_μB": 0.0}, "at_the_start": {"neighbours": {"N": {"count": 6, "shortest_Å": 2.36, "mean_Å": 2.53}, "Ta": {"count": 10, "shortest_Å": 2.95, "mean_Å": 3.3}}, "charge_e": 0.84, "volume_Å³": 7.8, "moment_μB": 0.0, "atoms_near": "N -1.66 0.51 -1.60; N 1.16 -2.20 0.20; N 2.28 0.38 0.97; N -2.03 0.39 1.46; N 1.26 0.02 -2.30; N 0.26 -0.87 2.51; Ta -0.49 1.00 2.73; Ta 2.69 0.79 -0.98; Ta 1.51 -1.88 -1.76; Ta -2.97 -0.15 -0.30; N -0.50 -2.49 -1.85; N -0.09 2.80 1.76; Ta 1.89 2.32 1.47; Ta -1.78 -1.55 2.39; Ta -1.36 -0.91 -2.99; N 2.00 2.74 -0.56; Ta 3.17 -1.56 0.58"}}}], "run_times": ["r²SCAN relaxations and elastic bands in our DFT code, for a hop into a vacancy, 7 runs (111 atoms): 31 to 79 s each on one H200.", "searches for lower electronic states, and single points in r²SCAN, PBEsol and RPBE, in our DFT code, 12 runs (111 to 112 atoms): 40 to 142 s each on one H200.", "a search for paths on the learned potential PET-MAD-S 1.6, 4 runs (111 atoms): 68 to 946 s each on 4 vCPUs (AMD EPYC).", "r²SCAN relaxations and elastic bands in our DFT code, for a hop into a vacancy (111 atoms): 489 s on 16 vCPUs (AMD EPYC).", "r²SCAN relaxations in our DFT code, of a guest on the host's site, 4 runs (112 atoms): 309 to 529 s each on 8 vCPUs (AMD EPYC).", "searches for lower electronic states, and single points in r²SCAN, PBEsol and RPBE, in our DFT code (112 atoms): 1,836 s on 16 vCPUs (AMD EPYC).", "r²SCAN relaxation of an element's crystal in our DFT code, 2 runs (1 atoms): 8 to 11 s each on 8 vCPUs (AMD EPYC).", "PBEsol relaxation of an element's crystal in our DFT code, 2 runs (1 atoms): 6 to 8 s each on 8 vCPUs (AMD EPYC).", "RPBE relaxation of an element's crystal in our DFT code, 2 runs (1 atoms): 7 to 9 s each on 8 vCPUs (AMD EPYC).", "searches for lower electronic states, and single points in r²SCAN, PBEsol and RPBE, in our DFT code, 2 runs (112 atoms): 44 s each on one H100."]}